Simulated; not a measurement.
{"formula": "SrMnSbF", "space_group": "P4/nmm", "property": "vacancy", "of": {"defect": "Sr vacancy", "charge": 0}, "method": {"name": "r²SCAN supercell, relaxed in a fixed cell", "program": "dft", "known_error": "In 25 pure metals the vacancy's energy was 0.3 eV from the measured one on average and up to 1.1 eV off, and five vacancies other than O's in compounds with a gap were 0.2 to 1.1 eV too low; no alloy or metallic compound was checked, and of magnetic compounds only two oxides, whose O vacancies were 0.3 and 0.9 eV too high."}, "notes": ["It is in an antiferromagnetic supercell of 64 atoms that repeats every 12.2 Å.", "In the compound the chemical potential of Sr is at most its element's, and wherever it is lower, the vacancy costs less by as much.", "Only the neutral defect was calculated, though in a crystal with a gap a charged one may cost less.", "The values leave out spin–orbit coupling.", "The remaining notes are on the crystal's structure and ground state.", "r²SCAN can choose the wrong magnetic order, or give one to a crystal that really has none."], "caution": "Some of these results are doubtful; see the notes after them.", "values": {"formation_energy_with_its_atom_put_in_its_element_eV": 4.54, "the_same_with_no_atom_moved_eV": 5.55, "element_as": "fcc Sr (space group Fm-3m, ferromagnetic in r²SCAN, unlike the real metal; the moments lower that metal by about 8 meV per Sr atom)", "change_of_net_moment_muB": 0.0}, "structure": {"origin_choice": 2, "cell": {"a": 4.319, "c": 9.483}, "sites": [["Sr", "2c", 0.25, 0.25, 0.3639], ["Mn", "2a", 0.75, 0.25, 0], ["Sb", "2c", 0.25, 0.25, 0.8222], ["F", "2b", 0.75, 0.25, 0.5]], "relaxed_in": "r²SCAN", "starting_structure": "a calculated one from the Materials Project"}, "ground_state": {"method": "r²SCAN", "program": "dft", "energy_above_hull_meV_per_atom": 0, "magnetic_order": "antiferromagnetic"}, "notes_on_the_results": {"notes": ["Relaxing moves the nearest atoms: 4 F by 0.30 Å outwards.", "The crystal's gap in r²SCAN is 0.89 eV, and the vacancy leaves 2.0 holes in the valence band or near it. Electrons or holes crowd the band of so small a cell, and an estimate of that, 0.11 eV, has been taken off the energy. Even so, the vacancy's energy can lie 0.5 eV from a lone one's.", "Many real oxides, nitrides and halides trap a hole on one or two anions beside a cation's vacancy, and a functional without exact exchange tends to spread it. So such a vacancy's empty levels may lie much deeper in the gap, and nothing here shows that it is a shallow acceptor.", "A learned potential (PET-OMat) gave DFT its first guess, and found no other low minimum by pushing the atoms around this vacancy. From the undistorted crystal, DFT reached the same energy. A further starting structure for DFT had a new bond between two of the vacancy's anions. That gave no clearly lower form.", "The remaining notes are on the crystal's structure and ground state.", "Without a U, the gap in r²SCAN of a compound with moments on an open d shell can be several times too narrow."]}, "run_times": {"this_property": ["The learned potential PET-OMat, relaxations of a supercell with a vacancy (63 atoms, 1 defect position): 33 s on 16 vCPUs (Intel Xeon).", "r²SCAN relaxation in a fixed cell, 4 runs (2×2×2 k-mesh, spin-polarised): from 44 s (64 atoms, 4 steps) to 3.6 min (63 atoms, 8 steps) on 16 vCPUs (AMD EPYC), summing to 6.4 min.", "r²SCAN single point, 5 runs (63 atoms, spin-polarised): from 36 s (2×2×2 k-mesh) to 84 s (3×3×3 k-mesh) on 16 vCPUs (AMD EPYC), summing to 4.1 min.", "r²SCAN single point (8 atoms, 64 k-points, spin-polarised): 9 s on 4 vCPUs (AMD EPYC).", "Together these used 3.0 vCPU-hours.", "Its runs, timed or not, include those on the perfect crystal, but not any shared ones behind its element's energy."]}}